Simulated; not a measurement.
{"formula": "Sr2Ag3Au2", "space_group": "C2/m", "property": "orbital make-up of the electronic states", "method": {"name": "r²SCAN, with Löwdin's projections of the states", "program": "our DFT code", "known_error": "In our tests on 61 crystals, our DFT code and VASP agreed within 0.05 eV on a centre and 1 point on a share nine times in ten, but another choice of orbitals often changes a share by 10 to 60% of itself, and typically moves a centre by 0.1 eV, or by 0.3 for an early metal's d and 0.7 for a metal's p."}, "notes": ["Our DFT code projects the states on free atoms' orbitals, made orthogonal by Löwdin's method, and our own script averages over energy, so counts and shares are approximate.", "A shell's centre is the mean energy of the middle 80% of its filled states, over all its element's atoms, and its marks are the means around their 10% and 90% points. Its count includes its share of the bonds, so a formally empty shell has one too.", "Energies are from the Fermi level, and states are counted down to −12 eV. A shell may have gaps between its marks, so its centre is a mean and needn't be a level. Weight in a distant band can pull a mark far out, and the centre too.", "Densities of states are of both spins, and are converged to about 5%, except beside narrow peaks and in dips. Those at the Fermi level are averaged over about 0.1 eV, so beside a steep edge they take in its tail.", "The empty d shell of Sr is projected on for the shares, and not for the counts.", "The d shell of Sr is wide enough to take in part of the neighbours' states, so its weight at the Fermi level can be too high.", "These states are calculated without spin–orbit coupling, which would split Au 5d."], "caution": "Some of these results are doubtful; see the notes after them.", "structure": {"cell": {"a": 10.669, "b": 4.626, "c": 7.171, "beta": 109.7}, "sites": [["Sr", "4i", 0.3595, 0, 0.232], ["Ag", "2a", 0, 0, 0], ["Ag", "4i", 0.1092, 0, 0.4272], ["Au", "4i", 0.3482, 0, 0.7771]], "relaxed_in": "r²SCAN", "starting_structure": "a calculated one from the Alexandria database"}, "values": {"filled_shells": {"Ag 4d": {"electrons_per_atom": 9.9, "centre_eV": -4.76, "lower_mark_eV": -5.7, "upper_mark_eV": -3.6}, "Au 5d": {"electrons_per_atom": 9.8, "centre_eV": -4.53, "lower_mark_eV": -5.6, "upper_mark_eV": -3.5}}, "states_at_the_fermi_level_per_eV_per_atom": 0.31, "mean_states_per_eV_per_atom_in_ranges_from_the_fermi_level": {"−1.5 to 0 eV": 0.29, "−0.3 to 0 eV": 0.32, "0 to 0.3 eV": 0.32, "0 to 1.5 eV": 0.49}, "shares_at_the_fermi_level_percent": {"Sr 4d": 38, "Ag 4d": 4, "Au 5d": 4, "the rest": 54}, "states_at_the_fermi_level_per_eV_per_atom_of_its_element": {"Sr 4d": 0.42, "Ag 4d": 0.031, "Au 5d": 0.042}}, "ground_state": {"method": "r²SCAN", "program": "our DFT code", "energy_above_hull_meV_per_atom": 37, "magnetic_order": "none"}, "notes_on_the_results": {"notes": ["Within 1.5 eV of the Fermi level the density of states, per eV and atom and averaged over about 0.1 eV, is highest (0.71) at +1.10 eV. Within 1.5 eV of the Fermi level it is lowest (0.25) at −0.60 eV.", "The rest of the states lies in shells that aren't named, such as most elements' outer s, or in no orbital, as between the atoms. At the Fermi level it is so large that the named shells are a poor description. Most metals' empty p shells aren't projected on, so their neighbours' counts and shares take in part of that weight."]}, "run_times": {"this_property": ["Our DFT code, r²SCAN single point with density of states, 2 runs (7 atoms, 486 k-points, 2,560-point k-mesh for the density of states): 39 to 43 s each on 16 vCPUs (AMD EPYC).", "Of these, the runs added for the analysis of the shells (methods run: r²SCAN) used 10 vCPU-minutes.", "Of these, the runs added for the analysis of the Fermi level (methods run: r²SCAN) used 11 vCPU-minutes.", "A calculation may also rest on runs that weren't added for it."]}}